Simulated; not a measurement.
{"series": "The ions of TiClₙ(NMe2), in the gas", "what_changes": "the number of Cl ligands, n", "about": "These values are gathered from the members' own records, and the series may have further members that aren't given here. A pair of members is compared in the methods that have both. The methods disagree on it if two put it in opposite orders, each by more than any stated margin, and it's otherwise too close to tell if one is within that margin. Signs are counted likewise. A percentage is null where the mean size is within the margin. Agreement between methods doesn't show that they're right.", "quantities": [{"quantity": "the vertical ionisation energy, in eV", "methods_and_checks": ["Single points in PySCF, in a triple-zeta basis with diffuse functions (quadruple zeta for CCSD(T)), on ωB97X-D3(BJ) structures, with a shared spin–orbit shift and, unless the value is vertical, zero-point energy. A member may never have been made. The check that follows covers only the members that are marked as within it. On 24 measured vertical ionisation energies of transition metals' compounds (d⁰ and d¹⁰ halides and oxides, metallocenes and two carbonyls), ωB97M-V is off by a mean of 0.22 eV (2.3%), which passes the limit of 5% that was set beforehand, as do its trends."], "members": [{"member": "Ti(NMe2)", "note": "In r²SCAN-D4, Ti(NMe2)⁺ at the neutral's structure slid away from the electronic state that it started in. The doublet of Ti(NMe2) lies too close to its quartet to be sure of its spin.", "ωB97M-V": 5.96, "PBE0-D3(BJ)": 6.09, "r²SCAN-D4": 6.06, "B2GP-PLYP-D3(BJ)": 6.0, "CCSD(T)": 6.1}, {"member": "TiCl(NMe2)", "ωB97M-V": 6.86, "PBE0-D3(BJ)": 6.84, "r²SCAN-D4": 6.82, "B2GP-PLYP-D3(BJ)": 6.81, "CCSD(T)": 6.83}, {"member": "TiCl2(NMe2)", "note": "ωB97M-V is 0.38 eV from CCSD(T) for this value, so the main value is unsure. CCSD(T) is unsure, since its triples move it by 0.65 eV for this value.", "ωB97M-V": 7.96, "PBE0-D3(BJ)": 7.77, "r²SCAN-D4": 7.46, "B2GP-PLYP-D3(BJ)": 7.44, "CCSD(T)": 7.58}, {"member": "TiCl3(NMe2)", "ωB97M-V": 9.4, "PBE0-D3(BJ)": 9.21, "r²SCAN-D4": 9.06, "B2GP-PLYP-D3(BJ)": 9.44, "CCSD(T)": 9.55}], "agreement": {"margin": 0.05, "all methods": {"on_each_member's_sign": {"agree": 4, "disagree": 0}, "on_each_pair's_order": {"agree": 6, "disagree": 0}}, "PBE0-D3(BJ) against ωB97M-V": {"on_each_member's_sign": {"agree": 4, "disagree": 0}, "on_each_pair's_order": {"agree": 6, "disagree": 0}, "mean_difference": -0.0675, "mean_absolute_difference_as_percent_of_the_mean_size": 1.8, "mean_absolute_difference_in_changes_between_members_as_percent_of_their_mean_size": 9.9}, "r²SCAN-D4 against ωB97M-V": {"on_each_member's_sign": {"agree": 4, "disagree": 0}, "on_each_pair's_order": {"agree": 6, "disagree": 0}, "mean_difference": -0.195, "mean_absolute_difference_as_percent_of_the_mean_size": 3.2, "mean_absolute_difference_in_changes_between_members_as_percent_of_their_mean_size": 18.4}, "B2GP-PLYP-D3(BJ) against ωB97M-V": {"on_each_member's_sign": {"agree": 4, "disagree": 0}, "on_each_pair's_order": {"agree": 6, "disagree": 0}, "mean_difference": -0.123, "mean_absolute_difference_as_percent_of_the_mean_size": 2.2, "mean_absolute_difference_in_changes_between_members_as_percent_of_their_mean_size": 15.5}, "CCSD(T) against ωB97M-V": {"on_each_member's_sign": {"agree": 4, "disagree": 0}, "on_each_pair's_order": {"agree": 6, "disagree": 0}, "mean_difference": -0.03, "mean_absolute_difference_as_percent_of_the_mean_size": 2.3, "mean_absolute_difference_in_changes_between_members_as_percent_of_their_mean_size": 15.4}}}, {"quantity": "the adiabatic ionisation energy, in eV", "methods_and_checks": ["Single points in PySCF, in a triple-zeta basis with diffuse functions (quadruple zeta for CCSD(T)), on ωB97X-D3(BJ) structures, with a shared spin–orbit shift and, unless the value is vertical, zero-point energy. A member may never have been made. Each ion has the lowest form that any start reached. Other isomers weren't searched for, and may lie lower. The check that follows covers only the members that are marked as within it. On 23 measured adiabatic ionisation energies of transition metals' compounds (small oxides, carbonyls, Cp compounds and three monofluorides), ωB97M-V is off by a mean of 0.22 eV (2.9%), which passes the limit of 5% that was set beforehand, as do its trends."], "members": [{"member": "Ti(NMe2)", "note": "The doublet of Ti(NMe2) lies too close to its quartet to be sure of its spin. In B2GP-PLYP-D3(BJ), Ti(NMe2)⁺ slid away from the electronic state that it started in.", "ωB97M-V": 5.81, "PBE0-D3(BJ)": 5.89, "r²SCAN-D4": 5.86, "B2GP-PLYP-D3(BJ)": 5.89, "CCSD(T)": 5.91}, {"member": "TiCl(NMe2)", "ωB97M-V": 6.69, "PBE0-D3(BJ)": 6.68, "r²SCAN-D4": 6.66, "B2GP-PLYP-D3(BJ)": 6.6, "CCSD(T)": 6.66}, {"member": "TiCl2(NMe2)", "ωB97M-V": 7.77, "PBE0-D3(BJ)": 7.61, "r²SCAN-D4": 7.37, "B2GP-PLYP-D3(BJ)": 7.35, "CCSD(T)": 7.48}, {"member": "TiCl3(NMe2)", "note": "In ωB97M-V the form found of TiCl3(NMe2)⁺ lies 0.09 eV above TiCl3 and NMe2⁺ (rearranged), so it's at best metastable, and a loose complex of those would be lower.", "ωB97M-V": 8.74, "PBE0-D3(BJ)": 8.59, "r²SCAN-D4": 8.49, "B2GP-PLYP-D3(BJ)": 8.77, "CCSD(T)": 8.88}], "agreement": {"margin": 0.05, "all methods": {"on_each_member's_sign": {"agree": 4, "disagree": 0}, "on_each_pair's_order": {"agree": 6, "disagree": 0}}, "PBE0-D3(BJ) against ωB97M-V": {"on_each_member's_sign": {"agree": 4, "disagree": 0}, "on_each_pair's_order": {"agree": 6, "disagree": 0}, "mean_difference": -0.06, "mean_absolute_difference_as_percent_of_the_mean_size": 1.4, "mean_absolute_difference_in_changes_between_members_as_percent_of_their_mean_size": 8.7}, "r²SCAN-D4 against ωB97M-V": {"on_each_member's_sign": {"agree": 4, "disagree": 0}, "on_each_pair's_order": {"agree": 6, "disagree": 0}, "mean_difference": -0.157, "mean_absolute_difference_as_percent_of_the_mean_size": 2.5, "mean_absolute_difference_in_changes_between_members_as_percent_of_their_mean_size": 15.9}, "B2GP-PLYP-D3(BJ) against ωB97M-V": {"on_each_member's_sign": {"agree": 4, "disagree": 0}, "on_each_pair's_order": {"agree": 6, "disagree": 0}, "mean_difference": -0.1, "mean_absolute_difference_as_percent_of_the_mean_size": 2.1, "mean_absolute_difference_in_changes_between_members_as_percent_of_their_mean_size": 16.4}, "CCSD(T) against ωB97M-V": {"on_each_member's_sign": {"agree": 4, "disagree": 0}, "on_each_pair's_order": {"agree": 6, "disagree": 0}, "mean_difference": -0.02, "mean_absolute_difference_as_percent_of_the_mean_size": 1.9, "mean_absolute_difference_in_changes_between_members_as_percent_of_their_mean_size": 14.4}}}, {"quantity": "the adiabatic electron affinity, in eV", "methods_and_checks": ["Single points in PySCF, in a triple-zeta basis with diffuse functions (quadruple zeta for CCSD(T)), on ωB97X-D3(BJ) structures, with a shared spin–orbit shift and, unless the value is vertical, zero-point energy. A member may never have been made. Each ion has the lowest form that any start reached. Other isomers weren't searched for, and may lie lower. The check that follows covers only the members that are marked as within it. On 36 measured adiabatic electron affinities of transition metals' compounds (mostly oxides and carbonyls, with only two halides), ωB97M-V is off by a mean of 0.20 eV (9.8%), which passes the limit of 12% that was set beforehand, as do its trends."], "members": [{"member": "Ti(NMe2)", "note": "The doublet of Ti(NMe2) lies too close to its quartet to be sure of its spin.", "ωB97M-V": 0.77, "PBE0-D3(BJ)": 0.57, "r²SCAN-D4": 0.48, "B2GP-PLYP-D3(BJ)": 0.68, "CCSD(T)": 0.87}, {"member": "TiCl(NMe2)", "note": "The methods disagree on the spin of TiCl(NMe2)⁻: the quartet is lower in r²SCAN-D4, by up to 0.03 eV. The relaxed TiCl(NMe2)⁻ is taken as the doublet in every method. In the reference determinant of CCSD(T), TiCl(NMe2)⁻ is a mixture of spins (⟨S²⟩ is 1.13, against 0.75 for a pure doublet), which makes CCSD(T) and B2GP-PLYP-D3(BJ) less sure.", "ωB97M-V": 0.79, "PBE0-D3(BJ)": 0.57, "r²SCAN-D4": 0.53, "B2GP-PLYP-D3(BJ)": 0.54, "CCSD(T)": 0.8}, {"member": "TiCl2(NMe2)", "ωB97M-V": 1.25, "PBE0-D3(BJ)": 1.15, "r²SCAN-D4": 0.99, "B2GP-PLYP-D3(BJ)": 1.06, "CCSD(T)": 1.05}, {"member": "TiCl3(NMe2)", "note": "ωB97M-V is 0.37 eV from CCSD(T) for this value, so the main value is unsure.", "ωB97M-V": 2.34, "PBE0-D3(BJ)": 2.11, "r²SCAN-D4": 1.77, "B2GP-PLYP-D3(BJ)": 1.87, "CCSD(T)": 1.96}], "agreement": {"margin": 0.05, "all methods": {"on_each_member's_sign": {"agree": 4, "disagree": 0}, "on_each_pair's_order": {"agree": 5, "disagree": 0, "too_close_to_tell": 1}}, "PBE0-D3(BJ) against ωB97M-V": {"on_each_member's_sign": {"agree": 4, "disagree": 0}, "on_each_pair's_order": {"agree": 5, "disagree": 0, "too_close_to_tell": 1}, "mean_difference": -0.188, "mean_absolute_difference_as_percent_of_the_mean_size": 14.6, "mean_absolute_difference_in_changes_between_members_as_percent_of_their_mean_size": 7.9}, "r²SCAN-D4 against ωB97M-V": {"on_each_member's_sign": {"agree": 4, "disagree": 0}, "on_each_pair's_order": {"agree": 5, "disagree": 0, "too_close_to_tell": 1}, "mean_difference": -0.345, "mean_absolute_difference_as_percent_of_the_mean_size": 26.8, "mean_absolute_difference_in_changes_between_members_as_percent_of_their_mean_size": 18.6}, "B2GP-PLYP-D3(BJ) against ωB97M-V": {"on_each_member's_sign": {"agree": 4, "disagree": 0}, "on_each_pair's_order": {"agree": 5, "disagree": 0, "too_close_to_tell": 1}, "mean_difference": -0.25, "mean_absolute_difference_as_percent_of_the_mean_size": 19.4, "mean_absolute_difference_in_changes_between_members_as_percent_of_their_mean_size": 23.2}, "CCSD(T) against ωB97M-V": {"on_each_member's_sign": {"agree": 4, "disagree": 0}, "on_each_pair's_order": {"agree": 5, "disagree": 0, "too_close_to_tell": 1}, "mean_difference": -0.117, "mean_absolute_difference_as_percent_of_the_mean_size": 13.4, "mean_absolute_difference_in_changes_between_members_as_percent_of_their_mean_size": 31.9}}}, {"quantity": "the peak of the total cross section for ionisation by electrons, in Å²", "methods_and_checks": ["The binary-encounter-Bethe (BEB) model, on PySCF's Hartree–Fock orbitals with its threshold moved to DFT's ionisation energy, or on G₀W₀'s levels from ωB97X-D3(BJ). Both have core potentials beyond Ne. On 1 measured peak cross section of a transition metal's compound, BEB on Hartree–Fock's levels is off by 0.30 Å² (2.0%), but that is too few to judge."], "members": [{"member": "Ti(NMe2)", "note": "The doublet of Ti(NMe2) lies too close to its quartet to be sure of its spin.", "BEB on Hartree–Fock's levels": 12.7, "BEB on G₀W₀'s levels": 14.5}, {"member": "TiCl(NMe2)", "BEB on Hartree–Fock's levels": 14.6, "BEB on G₀W₀'s levels": 16.6}, {"member": "TiCl2(NMe2)", "BEB on Hartree–Fock's levels": 16.7, "BEB on G₀W₀'s levels": 18.9}, {"member": "TiCl3(NMe2)", "BEB on Hartree–Fock's levels": 19.1, "BEB on G₀W₀'s levels": 21.9}], "agreement": {"BEB on G₀W₀'s levels against BEB on Hartree–Fock's levels": {"on_each_member's_sign": {"agree": 4, "disagree": 0}, "on_each_pair's_order": {"agree": 6, "disagree": 0}, "mean_difference": 2.2, "mean_absolute_difference_as_percent_of_the_mean_size": 13.9, "mean_absolute_difference_in_changes_between_members_as_percent_of_their_mean_size": 15.0}}}, {"quantity": "the mean static electronic polarisability, in Å³", "methods_and_checks": ["ωB97M-V without its VV10 term, in PySCF, with all electrons in x2c-TZVPPall and diffuse functions. The polarisability is the electronic part alone, from the dipole in small static fields. The check that follows covers only the members that are marked as within it. On 16 measured polarisabilities (of hydrides, halides, three metallocenes and OsO4), ωB97M-V is off by a mean of 0.31 Å³ (3.6%), which passes the limit of 6% that was set beforehand, as do its trends."], "members": [{"member": "Ti(NMe2)", "note": "The doublet of Ti(NMe2) lies too close to its quartet to be sure of its spin.", "ωB97M-V": 19.9}, {"member": "TiCl(NMe2)", "ωB97M-V": 14.4}, {"member": "TiCl2(NMe2)", "ωB97M-V": 14.9}, {"member": "TiCl3(NMe2)", "ωB97M-V": 17.2}]}]}